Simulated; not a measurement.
{"formula": "Ti3Fe2Ru", "space_group": "P4/mmm", "property": "electric field gradients and quadrupole couplings", "method": {"name": "r²SCAN", "program": "dft", "known_error": "In our tests on 74 crystals, none a known magnet or with a U, 83 quadrupole couplings lay typically 10% from the measured ones, but small ones can be far off, and in four salts with nearly degenerate d orbitals Fe's Mössbauer splittings were mostly 1.6 to 3 times too large."}, "notes": ["The gradients are for atoms at rest. Vzz is the tensor's principal value of largest size. A coupling is the size of eQVzz/h, for the isotope's tabulated quadrupole moment Q (Stone, IAEA, INDC(NDS)-0833, 2021). A site's number counts its element's sites in the structure's order.", "The gradients are those of the magnetic state, whose order, uneven filling of the orbitals or slight distortion can give a site a gradient or an asymmetry that the structure's symmetry forbids. Where it makes a site's atoms differ, the largest is given. An NQR line leaves out the hyperfine field of that order, which would split it.", "The remaining notes are on the crystal's structure and ground state.", "r²SCAN puts the magnetic metals Cr, Fe and Co too low in energy beside many of their compounds, so one that has been made can seem unstable, most of all where that element is among its competing phases.", "r²SCAN can give a metal moments that are too large, or that the real one lacks, and can choose the wrong order."], "caution": "Some of these results are doubtful; see the notes after them.", "values": {"sites": {"Ti1": {"Vzz_1e21_V_per_m2": 0.06, "asymmetry": 0.0, "Vzz_axis": "along c", "isotope": "49Ti", "quadrupole_coupling_size_MHz": 0.387, "highest_NQR_line_MHz": 0.083}, "Ti2": {"Vzz_1e21_V_per_m2": 0.07, "asymmetry": 0.0, "Vzz_axis": "along c", "isotope": "49Ti", "quadrupole_coupling_size_MHz": 0.446, "highest_NQR_line_MHz": 0.096}, "Fe": {"Vzz_1e21_V_per_m2": -0.41, "asymmetry": 0.0}, "Ru": {"Vzz_1e21_V_per_m2": 2.54, "asymmetry": 0.0, "isotope": "101Ru", "quadrupole_coupling_size_MHz": 28.3, "highest_NQR_line_MHz": 8.48}}}, "structure": {"cell": {"a": 3.005, "c": 8.941}, "sites": [["Ti", "1a", 0, 0, 0], ["Ti", "2g", 0, 0, 0.3263], ["Fe", "2h", 0.5, 0.5, 0.164], ["Ru", "1d", 0.5, 0.5, 0.5]], "relaxed_in": "r²SCAN", "starting_structure": "a calculated one from the Alexandria database"}, "ground_state": {"method": "r²SCAN", "program": "dft", "energy_above_hull_meV_per_atom": 15, "magnetic_order": "antiferromagnetic", "kind_of_order_is_decided_in_this_method": false}, "notes_on_the_results": {"notes": ["At Ti1, a coarser mesh of k-points changes the gradient by 27%.", "At Ti2, a coarser mesh of k-points changes the gradient by 48%.", "At Fe and Ru, a coarser mesh of k-points may change the gradient by up to a quarter, or by 0.04 × 10²¹ V/m² where it is small.", "The remaining notes are on the crystal's structure and ground state.", "The magnetic order is undecided, since the lowest states are too close to rank with confidence."]}, "run_times": {"this_property": ["r²SCAN single point with electric field gradients, 6 runs (12 atoms, spin-polarised): from 35 s (512 k-points) to 64 s (1,156 k-points) on 16 vCPUs (AMD EPYC), summing to 4.8 min."]}}